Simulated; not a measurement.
{"formula": "Hf2Cd", "space_group": "I4/mmm", "property": "electric field gradients and quadrupole couplings", "method": {"name": "r²SCAN", "program": "dft", "known_error": "In our tests on 74 crystals, 83 quadrupole couplings of various elements lay typically 10% from the measured ones, and within 25% four times in five, though small ones can be far off."}, "notes": ["The gradients are for atoms at rest. Vzz is the tensor's principal value of largest size. A coupling is the size of eQVzz/h, for the isotope's tabulated quadrupole moment Q (Stone, IAEA, INDC(NDS)-0833, 2021).", "Spin–orbit coupling is left out, which can move the gradients at and beside Hf. In our tests it moved some heavy elements' by next to nothing, and Bi's in Bi₂Se₃ by over half."], "caution": "Some of these results are doubtful; see the notes after them.", "structure": {"cell": {"a": 3.065, "c": 13.796}, "sites": [["Hf", "4e", 0, 0, 0.3279], ["Cd", "2a", 0, 0, 0]], "relaxed_in": "r²SCAN", "starting_structure": "a calculated one from the Materials Project"}, "values": {"sites": {"Hf": {"Vzz_1e21_V_per_m2": -0.92, "asymmetry": 0.0, "Vzz_axis": "along c", "isotope": "177Hf", "quadrupole_coupling_size_MHz": 74.7, "highest_NQR_line_MHz": 16.0}, "Cd": {"Vzz_1e21_V_per_m2": -12.0, "asymmetry": 0.0}}}, "ground_state": {"method": "r²SCAN", "program": "dft", "energy_above_hull_meV_per_atom": 0, "magnetic_order": "none"}, "notes_on_the_results": {"notes": ["At Hf, a coarser mesh of k-points changes the gradient by 7%.", "At Cd, a coarser mesh of k-points may change the gradient by up to a quarter, or by 0.04 × 10²¹ V/m² where it is small."]}, "run_times": {"this_property": ["r²SCAN single point with electric field gradients (3 atoms, 15,552 k-points): 17 s on 16 vCPUs (AMD EPYC).", "r²SCAN single point with electric field gradients (3 atoms, 6,561 k-points): 28 s on 4 vCPUs (AMD EPYC).", "Together these used 6.4 vCPU-minutes."]}}